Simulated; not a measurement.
{"formula": "Y2OS2", "space_group": "P2_1/c", "property": "point defect", "of": {"defect": "S on O's site"}, "method": {"name": "r²SCAN supercell at one k-point, searched from several starting structures in PBEsol, relaxed in VASP, given its energies by single points in our DFT code, corrected for its size, and set against HSE06's band edges", "program": "VASP 6.6.1 for the supercells' structures, with our DFT code for their energies, our DFT code for the band edges and the permittivity, and pydefect 0.10.1 for the correction", "known_error": "This sort of defect wasn't checked systematically, but donors' levels deeper than 0.1 eV were 0.4 eV from measured ones on average, and anion vacancies' 0.6 eV; formation energies were 0.5 eV off for Schottky and Frenkel pairs, nearly all in halides, and a like calculation of neutral oxygen vacancies was 0.8 eV off. All those tests but the oxygen vacancies' had VASP's energies for the supercells, and not our DFT code's. The cells weren't relaxed again in our DFT code, which would usually change the energies only slightly."}, "notes": ["Charges from +2 to −2 were calculated, in a supercell of 60 atoms whose images lie 9.7 Å apart. There, at one mean-value k-point, away from Γ, VASP relaxed 17 defect structures with PBEsol, and then, with r²SCAN, the best at each charge that the defect held. A relaxation stops, often at its first step in the second functional, once it is predicted to gain under 4 meV more in the first or 8 meV in the second, and that gain is counted. One that runs out of steps may have up to 50 meV left. The size correction (after Kumagai and Oba) uses a static permittivity of 15.8 to 17.3 by axis.", "O₂ is taken as no richer than at 1000 K and 1 bar, and all else is at 0 K.", "An electron that might trap itself beside it wasn't sought. Only the nearest neighbours are listed, so longer bonds may be left out. HSE06 often makes so wide a gap too narrow, by a few tenths of an eV or, in the widest, by over 2 eV, so levels may lie further from one edge or both than is given, and one just inside the true gap may be missed. The edges' error also passes into the formation energies of charged states, and of those with a shallow or localised carrier.", "The remaining notes are on the crystal's structure and ground state.", "The gap in r²SCAN is typically 20 to 30% too narrow, by our tests."], "caution": "Some of these results are doubtful; see the notes after them.", "structure": {"cell": {"a": 8.282, "b": 6.89, "c": 6.866, "beta": 99.48}, "sites": [["Y", "4e", 0.0757, 0.1444, 0.3217], ["Y", "4e", 0.3612, 0.5541, 0.2497], ["O", "4e", 0.1166, 0.0872, 0.6494], ["S", "4e", 0.1801, 0.6335, 0.5758], ["S", "4e", 0.4241, 0.2234, 0.4694]], "relaxed_in": "r²SCAN", "starting_structure": "a measured one from the Crystallography Open Database"}, "values": {"host_band_gap_eV": 3.58, "stable_charges": [2, 0], "transition_levels": [{"charges": "+2/0", "above_valence_band_eV": 0.7, "below_conduction_band_eV": 2.88}], "formation_energy_with_fermi_level_at_valence_band_top_eV": {"+2": 0.18, "0": 1.58}, "formation_energy_with_fermi_level_in_mid_gap_eV": 1.58, "growth_for_these_energies": {"favours_the_defect": "most", "chemical_potentials_from_elements_at_0_K_eV": {"S": 0.0, "O": -2.77}, "in_equilibrium_with": ["the phases into which the crystal would decompose, in its place", "solid Y₂S₃ (structure by analogy)", "solid Y₂O₂S from the Materials Project"]}}, "ground_state": {"method": "r²SCAN", "program": "our DFT code", "energy_above_hull_meV_per_atom": 11, "magnetic_order": "none"}, "notes_on_the_results": {"notes": ["Aligned by the mean electrostatic potential, HSE06's valence-band top lies 0.43 eV below r²SCAN's, and its conduction-band bottom 0.19 eV above r²SCAN's, whose gap is 2.97 eV with the supercell's settings. Unless it is said below, a deep level stays put while those edges move, so its depth changes by that edge's shift.", "The formation energies and levels are from single points in our DFT code with r²SCAN, at the same k-point, on the structures that VASP relaxed: the perfect cell's and the defect's at charges of +2, +1 and 0, and also as the trapped hole distorts it. The elements' energies are our DFT code's too, as the chemical potentials are. The structures, the spins, the orbitals that decide which states count and the relaxation that follows a capture are VASP's. So are r²SCAN's own gap and band edges above.", "The level (+2/0) takes more than one electron at once (negative U), and there the charge +1 lies 0.16 eV higher with its hole self-trapped (and its self-interaction taken out).", "At a charge of 0, it has 4 Y at 2.51 to 2.58 Å and 1 O at 3.03 Å, where O had 4 Y at 2.25 to 2.29 Å and 1 O at 2.84 Å. At a charge of +2, it has 1 S at 2.08 Å, where O had 4 Y at 2.25 to 2.29 Å (of which 4 Y are now 2.57 to 3.58 Å away), and lies 1.2 Å off the site, and one Y atom has moved 0.7 Å away from the defect's site.", "These energies put the crystal 11 meV per atom above its competing phases of other formulas, which is within the functional's error, so it is taken as level with them, which narrows the chemical potentials' range or fixes them.", "The following capture's numbers are only for information, and aren't settled, since one of its two states is never stable. At a charge of +1 the defect can capture an electron from the conduction-band bottom, which frees 3.04 eV. The atoms then move, by 3.6 amu^½ Å in mass-weighted distance, and give 0.82 eV to phonons, so the emission peaks at 2.22 eV. Of that relaxation, 0.19 eV is the correction for the cell's size, mostly for the ions' polarisation beyond it. The motion and its forces are only those within the cell. By the forces that set off that motion, the phonons' mean energy is 33 meV, and so the Huang–Rhys factor is 25. That makes the band 0.39 eV wide at half its height in the cold, and 0.52 eV at 300 K. The two states' parabolas cross 1.5 eV up, which is the classical barrier to capture without light. Any error in HSE06's gap passes into these energies. This capture is at the level (+1/0), 0.54 eV above the valence-band top and 3.04 eV below the conduction-band bottom. That isn't among the levels above, since the state at a charge of +1 misses being stable by 0.16 eV where it comes nearest. In that state the hole traps itself. It is shared by two S, which close from 3.15 to 2.77 Å and hold 35% and 25% of its orbital.", "With the Fermi level at the valence-band top, the formation energy is 1.04 eV at a charge of +1. By these runs that charge is never stable."]}, "run_times": {"this_property": ["Our DFT code, r²SCAN single point (20 atoms, 24 k-points): 11 s on 4 vCPUs (AMD EPYC).", "Our DFT code, HSE06 single point with band energies (20 atoms, 24 k-points, bands at 1 k-point): 1.8 min on 16 vCPUs (AMD EPYC).", "Our DFT code, r²SCAN single point with band energies (20 atoms, 54 k-points, bands at 4 k-points): 18 s on 4 vCPUs (AMD EPYC).", "Our DFT code, r²SCAN DFPT Γ-point phonons, permittivity and Born charges with their ground state (20 atoms, 24 k-points, further k-points of its own for the field's response): 55 s on 16 vCPUs (AMD EPYC).", "pydefect, finite-size charge corrections, 23 runs: 2 to 9 s each on 4 vCPUs (AMD EPYC), summing to 79 s.", "Our DFT code, r²SCAN single point, 5 runs (60 atoms, 1 k-point): from 20 s to 62 s (spin-polarised, charged cell) on 4 vCPUs (Intel Xeon), summing to 2.8 min.", "Our DFT code, r²SCAN single point with band energies (20 atoms, 54 k-points, bands at 13 k-points): 24 s on 4 vCPUs (Intel Xeon).", "Its runs, timed or not, include those on the perfect crystal, and any on an element, but not those behind its hull of competing phases."]}}